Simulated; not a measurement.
{"formula": "KAg2F3", "space_group": "Cmc2_1", "property": "electric field gradients and quadrupole couplings", "method": {"name": "r²SCAN", "program": "dft", "known_error": "In our tests on 74 crystals, 83 quadrupole couplings of various elements lay typically 10% from the measured ones, and within 25% four times in five, though small ones can be far off."}, "notes": ["The gradients are for atoms at rest. Vzz is the tensor's principal value of largest size. A coupling is the size of eQVzz/h, for the isotope's tabulated quadrupole moment Q (Stone, IAEA, INDC(NDS)-0833, 2021). A site's number counts its element's sites in the structure's order.", "The remaining notes are on the crystal's structure and ground state.", "r²SCAN puts Cu's and Ag's filled d levels too high, so such a compound's gap is typically 1 to 2 eV too narrow, and can close."], "caution": "Some of these results are doubtful; see the notes after them.", "values": {"sites": {"K": {"Vzz_1e21_V_per_m2": 1.17, "asymmetry": 0.03, "Vzz_axis": "along c", "isotope": "39K", "quadrupole_coupling_size_MHz": 1.7, "highest_NQR_line_MHz": 0.852}, "Ag": {"Vzz_1e21_V_per_m2": -8.19, "asymmetry": 0.86}, "F1": {"Vzz_1e21_V_per_m2": 9.78, "asymmetry": 0.0}, "F2": {"Vzz_1e21_V_per_m2": -1.61, "asymmetry": 0.16}}}, "structure": {"cell": {"a": 12.104, "b": 5.411, "c": 5.786}, "sites": [["K", "4a", 0, 0.1655, 0], ["Ag", "8b", 0.1868, 0.3711, 0.4984], ["F", "4a", 0, 0.3467, 0.4963], ["F", "8b", 0.1685, 0.0011, 0.749]], "relaxed_in": "r²SCAN", "starting_structure": "a calculated one from the Alexandria database"}, "ground_state": {"method": "r²SCAN", "program": "dft", "energy_above_hull_meV_per_atom": 42, "magnetic_order": "none"}, "notes_on_the_results": {"notes": ["Among the atoms of K, Vzz lies along 2 different directions.", "Where the asymmetry is near 1, Vzz's sign and axis say little.", "The remaining notes are on the crystal's structure and ground state.", "The crystal's relaxation moved far from the starting structure.", "The crystal's structure is within 0.1 Å of space group Cmcm."]}, "run_times": {"this_property": ["r²SCAN single point with electric field gradients (12 atoms, 200 k-points): 26 s on 4 vCPUs (Intel Xeon)."]}}